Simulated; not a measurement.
{"step": "MoF6* + Si* → MoF5* + SiF*", "face": "hexagonal MoSi₂(10-11)", "about": "Part of a network of reactions for the thermal atomic layer deposition of MoSi2 on itself. The slab was cut from the crystal at rev-vdW-DF2's lattice (a = 4.612, c = 6.600 Å), and is 6.8 Å thick, with its lowest 45% of atoms held and Si outermost. In rev-vdW-DF2 it had the lowest surface energy, by only 0.7%, of 24 endings of 6 low-index faces that aren't polar, each in its smallest cell, at chemical potentials midway between those of the film's equilibria with its two neighbouring solids. In rev-vdW-DF2's tests of this slab with Cl, CO and an adatom, a finer k-mesh than the energies' moved an energy of adsorption by up to 0.02 eV (1.5%), a wider cell (where the site was the same) by 0.02 eV (1.3%), and more held layers by 0.03 eV (2.0%), where the percentages are of those energies' mean size. The solid MoSi2 of a cycle's reactions is the usual form, against which this one's static energy is +0.028 eV an atom in rev-vdW-DF2. The film is taken to be this form of the crystal, though it may grow in another, or be amorphous.", "method": "Plane-wave PAW DFT in our DFT code. rev-vdW-DF2 made the structures and vibrations, from starts that learned potentials proposed, and r²SCAN+rVV10, optB88-vdW and RPBE are single points on those structures. optB88-vdW is close kin to rev-vdW-DF2, so their agreement shows little, and RPBE has no dispersion, so it binds large fragments too weakly. A star marks what is adsorbed. Each fragment is alone in its cell on a clean face, where a film that grows is crowded and rough. Energies are electronic, with no zero-point energy unless they say so. The slab is Mo18Si42, with its lowest 27 atoms held, in a cell of 1.07 nm² by 22.5 Å, with a dipole correction. Its k-mesh is 2×2 shifted for structures and 3×3 for energies, which are extrapolated from a Gaussian smearing of 0.2 eV. Each energy had a search for lower electronic states. rev-vdW-DF2's also tested for a magnet, and the other methods have spin only where it found one. Wavenumbers are with the slab held still, so by the reduced mass the stretch of a bond to one of its atoms is too low, by up to about half where that atom is much the lighter. Reactants and products are each at their lowest found, and apart, from runs that aren't among those timed here. For a metal complex that any cycle doses, a whole silane, H2, O2, O3 and N2O, that is only among the forms in which it lands from the gas. Atoms count as bonded within 1.22 times the sum of their covalent radii plus 0.1 Å, and hollows of different stacking aren't told apart.", "search": "The learned potential PET-MAD began 18 scans and 40 guesses with the bonds half made, and refined the lowest, which it also tried at 24 other places. Another learned potential climbed from 32 copies of the lowest tops. DFT tried 3 of the lowest paths, and a lower one may exist. Moves between sites and conformers are taken to be faster than the step. One calculator jumped between all these structures, which is the likely cause of any warning on its trajectory's energy.", "known_errors": ["Against 15 barriers of small molecules on Ru, Rh, Ir and NiAl, derived from measurements (three are those of functionals that match molecular beams, one of them RPBE), the mean absolute error was 0.41 eV (46% of the mean size) in rev-vdW-DF2, 0.50 (55%) in r²SCAN+rVV10, 0.35 (39%) in optB88-vdW and 0.16 (18%) in RPBE. On average rev-vdW-DF2 put the 7 from the gas 0.56 eV (77%) too low, the 5 splittings on the surface 0.29 eV (31%) too low and the 3 recombinations 0.28 eV (22%) too high. In rev-vdW-DF2, 29 differences between them of over 0.2 eV (0.87 on average) were 58% off, and 86% had the right sign. So rev-vdW-DF2 missed our pass mark (0.2 eV and 25%, with differences under 50% off and 85% right in sign). RPBE met it. Trends between faces are barely tested. No measured case had a halogen, a precursor or a large ligand, or was on Mo or a silicide.", "In all 26 whole reactions that were checked against tabulated enthalpies (of metal halides, carbonyls and RuO₄), all four methods put the way from the gaseous precursor to the film too far uphill, by a mean 1.6 to 1.9 eV a molecule (47% to 57% of the mean size). Their spread doesn't show this error, and how it's shared among the steps is unknown.", "A random 162 steps were searched again on PET-MAD alone, about three times as hard and from another seed. In rev-vdW-DF2 its top was over 0.1 eV lower (about 14% of a typical barrier) in 24, and that much higher in 11. Only 10 of the lower ones were converged saddles that lead to the products, and those were at most 0.5 eV lower.", "As a test of the program alone, VASP made r²SCAN+rVV10 single points on the same structures for 1099 steps of smaller fragments without spin. Its barriers differed from our DFT code's by a mean 0.004 eV (0.6% of their mean size), and by at most 0.03."], "outcome": "On the lowest proposed path DFT couldn't converge this step's saddle, so the barrier is only an estimate, which may be too high or too low. The top is no stationary point: DFT relaxed it with its reacting coordinates held where PET-MAD's path was highest, and with springs on any other bond within the adsorbate that was about to part. ", "reaction_energy_eV": {"rev-vdW-DF2": -1.02, "r²SCAN+rVV10": -1.0, "optB88-vdW": -0.87, "RPBE": -0.62, "range": "0.40 eV, 46% of their mean size (0.15 eV without RPBE)", "signs": "agree"}, "in_rev-vdW-DF2": {"apart": {"MoF6*": "F to 1 Si (×2); F to 1 Mo", "Si*": "Si to 1 Mo and 4 Si", "MoF5*": "Mo to 2 Mo and 2 Si; F to 1 Si (×3); F to 1 Mo", "SiF*": "Si to 2 Mo and 3 Si"}, "at_the_top": {"bonds_to_the_slab_Å": {"F3–Si(s)": [1.75], "F4–Mo(s)": [2.3], "F6–Si(s)": [1.72], "Si8–Si(s)": [2.33, 2.35]}, "own_bonds_Å": {"Mo1–F2": 1.87, "Mo1–F3": 2.21, "Mo1–F4": 2.01, "Mo1–F5": 1.87, "Mo1–F6": 2.24, "F7–Si8": 1.63}, "bader_charge_e": -1.6, "bader_charges_e": {"Mo1": 2.05, "F2": -0.59, "F3": -0.87, "F4": -0.73, "F5": -0.6, "F6": -0.85, "F7": -0.86, "Si8": 0.85}, "work_function_eV": {"clean": 5.07, "with_it": 5.41}, "d_band_centre_of_the_bonded_atoms_when_clean_eV": -0.1, "moment_of_the_cell_μB": 2.71, "largest_move_of_a_slab_atom_Å": 1.26, "wavenumbers_cm-1": "40i 39 56 62 80 107 119 128 139 149 152 163 171 201 210 255 279 329 397 428 444 620 635 779"}}, "notes": ["MoF6* is taken as it lands from the gas, with no full bond from its Mo to the slab. A form with one may be much lower, and may be the one in which it lands on another face.", "Past the top further bonds part, to give MoF4* + SiF* + F*, so the path doesn't end at the equation's products, and any backward rate follows only from detailed balance."], "notes_on_the_results": {"doubts": ["MoF6* moves an atom of the slab by 1.3 Å, so it doesn't simply lie on the face as that was cut.", "MoF5* moves an atom of the slab by 1.09 Å, so it doesn't simply lie on the face as that was cut.", "The top moves an atom of the slab by 1.26 Å, so it doesn't simply lie on the face as that was cut."]}, "run_times": ["a search for a fragment's poses with the learned potential PET-MAD (67 atoms): 687 s on 16 vCPUs (Intel Xeon).", "a search for a step's saddles with the learned potential PET-MAD (68 atoms): 2,280 s on 16 vCPUs (Intel Xeon).", "rev-vdW-DF2 search for a saddle and its ends in our DFT code, with the learned potential PET-MAD choosing the steps, 2 runs (68 atoms): 773 to 5,961 s each on 16 vCPUs (AMD EPYC).", "rev-vdW-DF2 relaxation of a slab in our DFT code (60 atoms): 35 s on 16 vCPUs (Intel Xeon).", "rev-vdW-DF2 single point on a slab in our DFT code, with a search for lower electronic states, 3 runs (60 to 68 atoms): 17 to 624 s each on 16 vCPUs (AMD EPYC, Intel Xeon).", "r²SCAN+rVV10 single point on a slab in our DFT code, with a search for lower electronic states, 2 runs (60 to 68 atoms): 61 to 322 s each on 16 vCPUs (AMD EPYC).", "optB88-vdW single point on a slab in our DFT code, with a search for lower electronic states, 2 runs (60 to 68 atoms): 101 to 268 s each on 16 vCPUs (Intel Xeon).", "RPBE single point on a slab in our DFT code, with a search for lower electronic states, 2 runs (60 to 68 atoms): 34 to 84 s each on 16 vCPUs (AMD EPYC, Intel Xeon).", "searches for saddles and their ends with a learned potential, and not DFT (68 atoms): 34 s on one shared H100.", "rev-vdW-DF2 force constants of an adsorbate by finite differences in our DFT code, 2 runs (68 atoms): 330 to 460 s each on 16 vCPUs (AMD EPYC, Intel Xeon)."]}